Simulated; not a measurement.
{"formula": "Sn5S6", "space_group": "C2/m", "property": "lattice thermal conductivity", "of": {"temperature_K": 600}, "method": {"name": "the phonons' Boltzmann equation with three-phonon, four-phonon and isotope scattering but none by electrons, and wave-like tunnelling between branches, on forces from r²SCAN+rVV10", "program": "The DFT code, phono3py 4.13 and FourPhonon 1.3, with our own scripts for the force constants", "known_error": "Our test against measurement left out runs that failed such a check."}, "notes": ["An element's sites are numbered in the order in which the structure lists them.", "The supercells' electrons are smeared by 0.2 eV, which weakens any anomaly that comes from the Fermi surface.", "Wavevectors q are in the reciprocal axes of the conventional cell.", "The values leave out spin–orbit coupling."], "caution": "Some of these results are doubtful; see the notes after them.", "values": {"conductivity_W_per_m_K": null}, "structure": {"cell": {"a": 6.912, "b": 11.819, "c": 6.898, "beta": 108.46}, "sites": [["Sn", "2a", 0, 0, 0], ["Sn", "4g", 0, 0.3348, 0], ["Sn", "4h", 0, 0.164, 0.5], ["S", "4i", 0.2309, 0, 0.7343], ["S", "8j", 0.2372, 0.1715, 0.2404]], "relaxed_in": "r²SCAN+rVV10", "starting_structure": "a calculated one from the Alexandria database"}, "ground_state": {"method": "r²SCAN+rVV10", "program": "dft", "energy_above_hull_meV_per_atom": 91, "magnetic_order": "none"}, "notes_on_the_results": {"notes": ["The conductivity isn't settled, since the fitted force constants miss the cubic forces by 29.2%, where the limit is 25%. That is a failure of the fit, which in a magnet or a metal can come of the electrons changing their state as the atoms move.", "In displacements as large as thermal motion's at 600 K the cubic forces are 36.1% of the harmonic ones, and we trust force constants of the lattice at rest only up to 30%. Its phonons' widths are on average 22.2% of their frequencies, counting none as over 100%, where we trust this perturbation theory only up to 8%. The solution itself came to 0.74 W/(m K), as a mean over directions. That and the figures below may be far off, and count as no values. In our tests, crystals that were too anharmonic mostly came out at 0.4 to 0.9 times their measured conductivities, but CuI at 4 times. The force constants were fitted to the forces in 128 randomly displaced supercells, without the long-range forces of Born charges, which need a gap.", "By direction, the solution came to 0.69 W/(m K) along a, 0.76 along b and 0.79 along c.", "In r²SCAN+rVV10 the crystal has no gap, or one of under 0.1 eV. Heat that electrons carry, which is most of a good metal's, is left out, and so is their scattering of phonons. In our test, InAs, InSb and black phosphorus, whose calculated gaps are under 0.1 eV, came within 13% of their measured conductivities. Cu, TiC and θ-TaN came within 15% of the lattice's part in published calculations that have that scattering, but W was 4 times as high. Al was about 2 to 3.5 times as high as published even without it. TiN, HfN, TaC and NbC, which were checked for their high values, were 4 to 9 times as high as published lattice parts.", "The heat capacity is 1.69 MJ/(m³ K). In displacements as large as classical thermal motion's, the cubic forces are 36% of the harmonic ones. The strongest bonds set that figure, which says little of a loosely held atom. Over all the modes, most of which carry little heat, the phonons' widths are on average 22.2% of their frequencies. Four-phonon collisions make 16% of the scattering of those that carry the heat.", "Half of the heat is carried by phonons below 38 cm⁻¹, and nine tenths below 156, in a spectrum that reaches 223. Half is carried by free paths of over 3.2 nm, in modes that hold 1.5% of the heat capacity. Half is carried by phonons that are faster than 1.9 km/s, and half by those that live longer than 1.4 ps. These medians follow whichever modes still carry the heat, so more scattering can raise them.", "By frequency, in steps of 20 cm⁻¹ from zero, the shares of the heat are 21, 33, 18, 6, 3, 3, 3, 4 and 4%, with 5% above 180. By branch, counted from the lowest at each wavevector, the first 6 carry 34, 23, 16, 1, 1 and 1%, and the other 27 together 24%.", "These are the 8 modes with the largest shares of the heat on this mesh of 810 wavevectors, each with its number of equivalent wavevectors, its frequency, speed and lifetime, and their joint share: branch 1 at q = (0, 1/5, 0), ×2, 9 cm⁻¹, 1.7 km/s, 43 ps, 2.7%; branch 1 at q = (0, 1/5, 1/9), ×4, 12 cm⁻¹, 2.1 km/s, 11 ps, 1.8%; branch 1 at q = (1/9, 0, −1/9), ×2, 11 cm⁻¹, 1.7 km/s, 24 ps, 1.5%; branch 2 at q = (1/9, 0, −1/9), ×2, 12 cm⁻¹, 1.7 km/s, 22 ps, 1.4%; branch 1 at q = (1/9, 1/5, 0), ×4, 12 cm⁻¹, 1.9 km/s, 11 ps, 1.4%; branch 3 at q = (0, 0, 1/9), ×2, 21 cm⁻¹, 3.7 km/s, 4.7 ps, 1.4%; branch 3 at q = (0, 1/5, 0), ×2, 22 cm⁻¹, 3.8 km/s, 4.2 ps, 1.4%; branch 3 at q = (1/9, 0, 0), ×2, 19 cm⁻¹, 3.1 km/s, 6.2 ps, 1.3%. The modes nearest Γ also stand for the longer waves that the mesh misses, so their shares, and those of the lowest frequencies, depend on the mesh. The four-phonon rates are sampled at random, so the lifetime and share of a mode that is scattered mostly that way can be far off.", "It would be 9% higher without four-phonon scattering, the same with one isotope of each element, and 1% lower by relaxation times, which treat every collision as resisting the flow. Tunnelling between modes gives 57% of it, or 0.42 W/(m K), which is left out of the shares of the heat above. Our own correction for the longest sound waves, which phono3py's mesh samples poorly, gives 5% of the conductivity. In grains of 100 nm, whose walls scatter every phonon, it is 0.72 W/(m K), or 97% as much. Of the heat in those grains, tunnelling aside, half is carried below 39 cm⁻¹ and nine tenths below 159, and the lowest three branches carry 71%. With the bulk crystal's tunnelling, the conductivity within such a grain is 0.67 W/(m K) along a, 0.73 along b and 0.77 along c. Tunnelling isn't calculated again for the mean values without four-phonon scattering, with one isotope of each element and in grains, but is held at 0.42 W/(m K).", "By the fitted force constants, the lowest optical mode at Γ is 68 cm⁻¹, moving the atoms mostly along c, with 98% of its kinetic energy on Sn (95% on Sn2); and the lowest mode of the waves that double the cell, at q = (1/2, 1/2, 0), is 31 cm⁻¹, with 61% of its kinetic energy on Sn (29% on Sn3 and 21% on Sn1) and 39% on S (22% on S2 and 16% on S1). Under 40 cm⁻¹ the fit can be off by tens of cm⁻¹, and can hide a weak instability.", "At 600 K its phonons are strongly damped. Heat then also shifts their frequencies, which is left out, and can change the value by a third or more.", "A separate calculation of its harmonic spectrum, by frozen waves, found no imaginary mode at its own wavevectors.", "The remaining notes are on the crystal's structure and ground state.", "Started from a learned potential's guess instead, DFT relaxes the crystal into another form, with space group C2/m and 25.90 Å³ per atom, which is 16 meV per atom lower, and which the energy above the hull doesn't count."]}, "run_times": {"this_property": ["Drawing of randomly displaced supercells: 1 s on 4 vCPUs (Intel Xeon).", "r²SCAN+rVV10 single point, 132 runs: from 14 s (33 atoms, 24 k-points) to 73 s (55 atoms, 36 k-points) on 16 vCPUs, summing to 60 min.", "phono3py and FourPhonon, phonon Boltzmann transport with three-phonon scattering and randomly sampled four-phonon processes, after a fit of force constants to given forces (11 atoms, 810 three-phonon q-points): 5.2 min on 16 vCPUs (AMD EPYC).", "Together these used 18 vCPU-hours."]}}